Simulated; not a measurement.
{"material": "an amorphous solid of 51.0% B₂O₃, 40.0% BaO, 9.0% Al₂O₃ by moles", "nominal_atomic_percent": {"Al": 4.74, "B": 26.84, "Ba": 10.53, "O": 57.89}, "how_its_cells_were_made": "The learned potential PET-MAD-S 1.6 cooled 6 melts of about 101 atoms (starting temperature 3200 to 3700 K) at 89 to 100 K/ps, with its pressure corrected to DFT's, to 45% of their starting temperature, and then to 300 K in a few ps. VASP, in r²SCAN+rVV10 without spin, then relaxed each glass's atoms and volume at 0 K. Springs kept the hot anions from pairing. So fast a quench leaves more disorder than a real glass has, and the composition may really crystallise or unmix.", "cell": "Number 1 of 6. One cell's values scatter about the glass's.", "atoms_in_the_cell": {"Al": 5, "B": 27, "Ba": 11, "O": 59}, "structure": {"method": "A learned potential's quench, last relaxed in r²SCAN+rVV10 by our DFT code.", "cubic_cell_side_angstrom": 11.075, "positions_angstrom": {"Al": [[1.81, 5.06, 1.72], [7.09, 7.5, 9.94], [4.11, 8.12, 9.69], [0.29, 9.11, 9.1], [9.71, 7.09, 7.86]], "B": [[3.48, 1.62, 8.58], [1.8, 1.79, 10.45], [2.94, 7.03, 7.94], [9.79, 4.07, 7.31], [7.86, 4.24, 5.84], [7.73, 1.72, 0.58], [8.19, 0.49, 2.64], [1.56, 7.66, 2.94], [7.23, 4.86, 8.34], [6.71, 3.58, 10.34], [6.53, 0.51, 5.69], [8.85, 9.09, 9.75], [8.47, 8.71, 5.91], [5.35, 10.29, 4.99], [4.65, 3.58, 9.01], [10.54, 5.97, 2.18], [2.19, 5.65, 9.87], [5.5, 5.62, 3.3], [2.57, 4.7, 7.72], [0.44, 7.91, 0.82], [1.93, 2.47, 6.57], [2.57, 10.67, 9.64], [3.91, 3.72, 3.12], [6.7, 5.49, 0.92], [0.28, 9.26, 4.38], [3.8, 9.31, 0.52], [9.15, 9.56, 3.49]], "Ba": [[10.79, 0.09, 0.86], [5.02, 3.08, 5.87], [8.65, 3.71, 2.79], [6.48, 11.03, 8.72], [4.35, 1.67, 1.03], [9.86, 1.03, 6.09], [10.3, 4.07, 10.28], [2.55, 10.32, 6.34], [6.1, 8.7, 2.33], [0.42, 5.91, 5.38], [5.84, 7.32, 6.47]], "O": [[10.18, 2.97, 7.91], [6.04, 5.13, 2.08], [3.53, 8.22, 7.76], [7.77, 9.29, 10.53], [4.43, 4.85, 3.79], [4.09, 10.25, 1.41], [2.95, 6.74, 9.35], [3.14, 9.5, 10.32], [8.5, 9.02, 4.52], [10.63, 6.9, 1.12], [6.45, 10.99, 4.41], [8.97, 1.2, 3.44], [0.07, 4.72, 1.91], [2.0, 3.86, 6.7], [6.98, 6.08, 8.8], [8.84, 7.73, 9.28], [5.3, 4.01, 10.13], [5.74, 8.33, 9.16], [9.78, 9.98, 9.32], [3.68, 0.24, 8.95], [7.7, 9.45, 6.71], [1.51, 10.27, 8.74], [1.3, 8.31, 4.16], [4.83, 2.26, 8.6], [7.25, 1.02, 1.71], [2.92, 1.72, 7.23], [3.98, 4.42, 8.14], [2.03, 0.44, 10.72], [7.25, 1.37, 6.33], [1.93, 5.6, 0.09], [0.21, 7.78, 7.99], [9.03, 7.5, 6.29], [1.15, 1.85, 5.7], [7.43, 3.72, 9.07], [1.89, 6.36, 2.97], [1.36, 8.35, 1.77], [7.35, 4.42, 0.3], [9.86, 6.14, 3.3], [10.5, 9.54, 3.29], [6.86, 6.76, 0.48], [6.72, 2.15, 10.79], [1.72, 4.81, 8.92], [4.32, 8.04, 0.44], [4.67, 9.25, 4.67], [0.88, 2.4, 0.11], [2.65, 6.06, 7.06], [2.67, 2.36, 9.55], [5.27, 11.05, 6.22], [5.94, 6.68, 3.93], [4.34, 2.5, 3.46], [7.12, 4.72, 6.94], [9.24, 4.02, 5.98], [9.88, 5.34, 7.85], [8.41, 10.17, 2.47], [0.35, 8.62, 10.78], [0.14, 9.85, 5.54], [7.19, 4.0, 4.74], [9.02, 1.99, 0.44], [2.99, 3.88, 2.11]]}}, "density": {"method": "The volume that VASP's r²SCAN+rVV10 gave after the learned potential's quench.", "known_error": "It was 4% from the measured density (root mean square) in 45 oxide glasses and dense films.", "g_per_cm3": 3.52}, "thermal_conductivity": {"method": "Calculated by the harmonic theory of Allen and Feldman, in r²SCAN+rVV10 without spin, by our plane-wave PAW DFT code. That relaxed the cell's atoms again at its volume, to 0.003 eV/Å, and found its force constants by perturbation theory, at 500 eV and Γ. They were interpolated to 4×4×4 wavevectors, with the long-ranged forces of the Born charges. A mode's diffusivity sums its couplings to the others by the heat flux, and we gave that sum's delta function a Gaussian's standard deviation of 1.6 meV, which is four spacings of the lower half of the modes. The modes have Bose–Einstein statistics, and the structure is frozen at every temperature. Anharmonicity, the long free paths of sound waves, any electrons' heat and a film's interfaces are left out.", "known_error": "It usually reads low, and it failed its check on films. For about 55 bulk oxide glasses at room temperature, it gave a median 0.8 of the measured value, and 0.65 to 1.1 for eight in ten. About a quarter of those were measured as diffusivities, which we multiplied by our own heat capacities. For 19 oxide and nitride films the median was 0.8 too, but that range was 0.5 to 1.6, and it predicted the changes between one laboratory's films no better than assuming none. In–Zn and In–Ga–Zn oxides read 0.45 to 0.75, and no oxide of Hf or Zr could be checked. Other temperatures are nearly unchecked, and the cold values can be much lower still, as Si₃N₄'s was at 100 K.", "at_300_k_w_per_m_k": 0.434, "along_x_y_and_z_at_300_k_w_per_m_k": [0.404, 0.49, 0.407], "by_temperature_w_per_m_k": {"100 K": 0.271, "150 K": 0.334, "200 K": 0.377, "250 K": 0.409, "300 K": 0.434, "400 K": 0.471, "500 K": 0.496, "600 K": 0.514}}, "dielectric_response": {"method": "Perturbation theory in r²SCAN+rVV10 by our DFT code, on a shifted 2×2×2 mesh, with the ions' part from the harmonic modes at Γ. One soft mode can dominate that part in a cell.", "known_error": "These weren't themselves checked against measurements. In 356 oxide cells both constants were a median 2% above those of a method in VASP, whose static constant erred by about 25% against measured oxides. That one was 1.6 to 1.8 times too high for five of nine films with much La or Zr, and only 0.4 to 0.6 of the four highest measured constants, those of Nb₂O₅, SrTa₂O₆, LaLuO₃ and a bismuth borate.", "electronic_dielectric_constant": 2.64, "static_dielectric_constant": 7.48, "mean_born_charges_e": {"Al": 2.72, "B": 2.12, "Ba": 2.63, "O": -1.69}}, "run_times": ["r²SCAN+rVV10 relaxation, perturbation theory with a field and Allen–Feldman sums in our DFT code (102 atoms): 400 s on 16 vCPUs (AMD EPYC)."]}